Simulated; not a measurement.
{"formula": "ZrTa14W", "space_group": "Cmmm", "property": "optical response and colour of a metal", "method": {"name": "r²SCAN", "program": "dft", "known_error": "In our tests on 21 metals, its reflectance near 633 nm missed the measured one by 4 percentage points in the median, but by 19 to 28 in copper, TiN and AuAl₂, and in an earlier test by 38 in VN."}, "notes": ["The spectrum is that of independent particles, without local fields or spin–orbit coupling. The free electrons' damping isn't calculated, but taken as 0.1 eV. The transitions between bands are smeared by 0.1 eV, and their lifetimes, which would smooth peaks and dips, are left out.", "A reflectance is a flat surface's at normal incidence, and the colour is that of its mirror reflection in daylight. They and ε are means over polarisations. The film is free-standing and has that mean ε, and the sunlight is AM1.5G. The sphere is far smaller than the wavelength, and a value for a range is a mean over photon energy. The dip is the lowest clear local minimum from 390 to 750 nm, and its place is only rough.", "The lowest plasmon is taken as the first energy at which ε₁ rises through zero with an ε₂ under 2, or under 5 if that zero is sharp. The strongest peak of energy loss can lie far higher. Over 8 eV ε₁ often grazes zero, so the plasmon can be many eV wide, and another zero could have counted. Its energy hasn't been tested against measurement."], "structure": {"cell": {"a": 6.638, "b": 9.356, "c": 9.337}, "sites": [["Zr", "2a", 0, 0, 0], ["Ta", "2c", 0.5, 0, 0.5], ["Ta", "2d", 0, 0, 0.5], ["Ta", "4e", 0.25, 0.25, 0], ["Ta", "4f", 0.25, 0.25, 0.5], ["Ta", "8n", 0, 0.2468, 0.2516], ["Ta", "8o", 0.259, 0, 0.2495], ["W", "2b", 0.5, 0, 0]], "relaxed_in": "r²SCAN", "starting_structure": "a calculated one from the Alexandria database"}, "values": {"unscreened_plasma_energy_of_free_electrons_eV": 6.59, "least_unscreened_plasma_energy_over_polarisations_eV": 5.83, "polarisation_of_plasmon_and_onset": "along a", "lowest_plasmon_eV": 21.58, "interband_onset_eV": null, "reflectance_percent": {"450 nm": 42, "550 nm": 37, "633 nm": 54, "650 nm": 59}, "permittivity_at_633_nm": {"ε1": -4.5, "ε2": 7.6}, "dip_in_reflectance": {"wavelength_nm": 540, "reflectance_percent": 37}, "interband_ε2": {"0.5 eV": 66, "0.75 eV": 21, "1 eV": 12, "1.25 eV": 9.6, "1.5 eV": 8.5, "2 eV": 7.1, "3 eV": 15, "5 eV": 14}, "plasmonic_quality_−ε1/ε2_at_633_nm": 0.59, "colour_CIELAB": {"L*": 70, "a*": 11, "b*": -2, "C*": 11}, "sunlight_absorbed_by_an_opaque_piece_percent": 32, "daylight_through_a_10_nm_film_percent": 43, "width_of_hyperbolic_range_eV": 0.0, "absorption_of_a_small_sphere_in_water_um2_per_um3": {"400 to 700 nm": 19, "700 to 1350 nm": 3.8}, "mean_interband_ε2_from_800_to_2500_nm": 18}, "ground_state": {"method": "r²SCAN", "program": "dft", "energy_above_hull_meV_per_atom": 54, "magnetic_order": "none"}, "notes_on_the_results": {"notes": ["The free electrons' plasma energy is 6.59 eV (7.4 along a, 6.4 along b and 5.8 along c). The plasmon is given for light polarised along a, where the crystal conducts best. That polarisation's ε₁ first rises through zero at 2.12 eV, but with an ε₂ of 8.5 that is too damped to count as a plasmon. The lowest zero that is sharp, or has little loss, is the plasmon at 21.58 eV.", "Up to 8 eV, the mean ε₂ of the transitions between bands has local peaks of 16 at 3.4 eV and 21 at 5.6 eV. For light polarised along a, the ε₂ of the transitions between bands is already over 1 at 0.3 eV, the lowest energy that is looked at, so no onset is given. A clear window, in which it stays under 1 just above the plasmon, is looked for only where the plasmon lies under 5 eV.", "At 633 nm, depending on the polarisation, it reflects 52% along a, 55% along b and 55% along c, a contrast of 3 points.", "Between 0.5 and 5 eV, a small sphere of it in water absorbs with its most prominent peak at 2.00 eV, where its cross-section for each volume is 28 μm² per μm³ and ε is −3.5 + 7.4i for the polarisation that absorbs most. The sphere's plasmon needs ε₁ near −3.5 and a small ε₂."]}, "run_times": {"this_property": ["r²SCAN single point with independent-particle optics (16 atoms, 240 k-points, 120-point k-mesh for the optics, 274 bands, k·p interpolation between the k-points): 5.8 min on 16 vCPUs (AMD EPYC)."]}}